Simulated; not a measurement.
{"material": "ZnO with Be on 8.33% of the cation sites, as a (0001) film at +3% biaxial strain", "series": ["ZnO with 4 Be on cation sites, in a cell of 48 formula units, as a film: the strain changes", "ZnO with 4 X on cation sites, in a cell of 48 formula units, as a film at +3% strain: the element X changes", "ZnO with n Be on cation sites, in a cell of 48 formula units, as a film at +3% strain: the number n changes"], "method": "Plane-wave PAW DFT in our DFT code, with static nuclei, in a neutral periodic cell of 48 formula units, Zn44Be4O48. Structures were searched with the learned potential PET-MAD, which also proposed the steps, and relaxed on r²SCAN+rVV10's forces at the k-point (¼, ¼, ¼). Values in r²SCAN, PBEsol and LDA are each relaxed again in that functional, on its own lattice, and HSE06's are single points on the r²SCAN+rVV10 structures. Energies, gaps and charges are taken on four k-points that include Γ, after a search for lower electronic states, which also tries spin in the main method, and in the others if the gap is narrow. A gap is between the last filled and the first empty level there, a defect's included. The smooth cutoff is centred at 570 eV, or 510 eV in HSE06. The film is a bulk cell with no surfaces, whose plane is held at this strain from the same composition's stress-free wurtzite phase (positive is tensile). Its height is free. The cations are in one fixed quasi-random arrangement. Coordinations are Hoppe's effective ones, with their weighted bond lengths. The dopants' and vacancies' sites aren't searched again in the reversed state, so it can differ in energy. Uniform reversal is a climbing elastic band on which the columns of atoms along c are held in step. The atoms are otherwise free. A barrier is its top over the starting state. That top wasn't tested for a second unstable direction, so a lower way may lie beside it. The polarisation is half the charge that a reversal moves along c, by Berry phases. Those phases, and the images' and the reversed state's energies, are at (¼, ¼, ¼). The steepest slope is the field along c at which the band's own path would run downhill throughout. Nothing is relaxed in a field, so it only estimates the intrinsic coercive field. Real films switch by nuclei and moving walls, at lower fields. The free path holds no atoms, and its barrier depends on the cell's size. It was searched with PET-MAD, on which its way between the saddles rests. The other methods have only the saddle that is highest in the main one.", "known_errors": ["The checks against measurements give mean differences, for r²SCAN+rVV10 unless another method is named. Our marks were set beforehand. A value's is in brackets, and changes between compositions or stresses have to be within 50% of their size, with 80% going the right way.", "The polarisation, against the remanent one of AlScN, AlBN, AlYN, AlGdN, GaScN and ZnMgO films: 7% off on 15 values (mark 10%); the changes are 37% off; 6 of 6 go the right way. This met our marks.", "The steepest slope of a uniform reversal's energy against its polarisation, in stress-free cells, against alloy films' coercive fields: 4.0 times as large on 9 values (mark 50%). This missed our marks. In clamped AlScN it's 6 times. Films switch by nuclei and moving walls.", "That slope's relative changes, against those of coercive fields: the changes are 39% off; 12 of 14 go the right way. This met our marks.", "Barriers have no measured values. Other dopants weren't checked, nor the effects of vacancies.", "VASP's r²SCAN+rVV10 differs by 1% on 6 barriers (of 228 meV per formula unit on average).", "In undoped crystals, on 24 barriers (of 409 meV per formula unit on average), the differences from the RPA are 3% for r²SCAN+rVV10, 4% for r²SCAN, 8% for PBEsol, 4% for LDA and 2% for HSE06.", "The free path is searched twice, the second time harder, and the lower sound one is kept. ", "Our DFT code warns that the Berry phases' mesh is coarse, but 2×2×4 k-points changed 7 polarisations by 0.2% at most.", "Another quasi-random arrangement of the dopants changed 12 uniform barriers by 4% on average, and 19 meV per formula unit at most."], "starting_state": {"r²SCAN+rVV10": {"a_A": 3.274, "c_A": 4.959, "c_over_a": 1.515, "mean_u": 0.3956, "least_and_most_buckling_of_a_column_A": [0.48, 0.67], "volume_per_cation_site_A3": 23.01, "by_element": {"Zn": {"coordination": 4.0, "bond_A": 1.986, "bader_charge_e": 1.29}, "Be": {"coordination": 4.0, "bond_A": 1.709, "bader_charge_e": 1.77}, "O": {"coordination": 3.8, "bond_A": 1.943, "bader_charge_e": -1.33}}, "mean_stress_in_the_plane_GPa": 6.5}, "gap_eV": {"r²SCAN+rVV10": 1.48, "HSE06": 2.81}}, "uniform_reversal": {"by the layered hexagonal structure": {"motion": "Each buckled layer flattens, and buckles the other way.", "barrier_meV_per_formula_unit": {"r²SCAN+rVV10": 126.9, "r²SCAN": 129.6, "PBEsol": 133.3, "LDA": 142.7, "HSE06": 155.1}, "polarisation_uC_per_cm2": {"r²SCAN+rVV10": 75.0, "r²SCAN": 75.1, "PBEsol": 76.0, "LDA": 77.8}, "steepest_slope_as_a_field_there_and_back_MV_per_cm": {"r²SCAN+rVV10": [17.9, 17.8], "r²SCAN": [18.2, 18.0], "PBEsol": [18.4, 18.3], "LDA": [19.9, 19.7]}, "reversed_state's_energy_meV_per_formula_unit": {"r²SCAN+rVV10": 0.1, "r²SCAN": 0.1, "PBEsol": 0.1, "LDA": 0.1}, "r²SCAN+rVV10": {"anions'_mean_travel_against_the_cations_A": 1.035, "effective_charge_of_an_anion_over_that_travel_e": -2.08, "images": {"charge_switched_uC_per_cm2": [0.0, 5.3, 13.2, 25.1, 39.9, 56.7, 74.9, 93.0, 110.2, 125.4, 137.0, 144.7, 149.9], "energy_meV_per_formula_unit": [0.0, 5.8, 22.9, 52.3, 88.1, 116.6, 127.2, 116.6, 87.4, 50.9, 22.3, 5.8, 0.1], "largest_force_left_eV_per_A": 0.03}}, "top": {"r²SCAN+rVV10": {"a_A": 3.274, "c_A": 4.659, "c_over_a": 1.423, "mean_u": 0.4999, "least_and_most_buckling_of_a_column_A": [-0.01, 0.0], "volume_per_cation_site_A3": 21.62, "by_element": {"Zn": {"coordination": 3.7, "bond_A": 1.956, "bader_charge_e": 1.31}, "Be": {"coordination": 3.0, "bond_A": 1.592, "bader_charge_e": 1.76}, "O": {"coordination": 3.2, "bond_A": 1.881, "bader_charge_e": -1.35}}, "mean_stress_in_the_plane_GPa": -5.9}, "gap_eV": {"r²SCAN+rVV10": 1.65, "HSE06": 3.03}}}}, "lowest_free_path_found": {"search": "PET-MAD relaxed 10 paths, towards 1 reversed state. The one that was kept, by its r²SCAN+rVV10 top, began as the route by the layered hexagonal structure, taken by single columns. It has 10 high summits in PET-MAD, of which r²SCAN+rVV10 refined 4.", "barrier_meV_per_formula_unit": {"r²SCAN+rVV10": 48.8, "r²SCAN": 45.8, "PBEsol": 44.9, "LDA": 50.2, "HSE06": 46.2}, "r²SCAN+rVV10": {"barrier_eV_per_cell": 2.34, "barrier_over_the_lowest_uniform_one": 0.38, "columns_at_the_top": {"under a fifth of the way": 7, "on their way": 1, "over four fifths of the way": 16}}, "top": {"r²SCAN+rVV10": {"a_A": 3.274, "c_A": 4.973, "c_over_a": 1.519, "mean_u": 0.5387, "least_and_most_buckling_of_a_column_A": [-0.68, 0.62], "volume_per_cation_site_A3": 23.08, "by_element": {"Zn": {"coordination": 3.9, "bond_A": 1.979, "bader_charge_e": 1.29}, "Be": {"coordination": 4.0, "bond_A": 1.7, "bader_charge_e": 1.77}, "O": {"coordination": 3.7, "bond_A": 1.934, "bader_charge_e": -1.33}}, "mean_stress_in_the_plane_GPa": 4.5}, "gap_eV": {"r²SCAN+rVV10": 1.49, "HSE06": 2.84}}}, "changes": {"from": "ZnO with Be on 8.33% of the cation sites, as a (0001) film at 0% biaxial strain", "the barrier to uniform reversal by the layered hexagonal structure, in meV per formula unit": {"r²SCAN+rVV10": -119.3, "r²SCAN": -110.0, "PBEsol": -107.0, "LDA": -121.1, "HSE06": -109.0, "methods_agree_on_the_sign": "yes"}, "the barrier on the lowest free path found, in meV per formula unit": {"r²SCAN+rVV10": -15.1, "r²SCAN": -12.3, "PBEsol": -11.7, "LDA": -14.1, "HSE06": -7.0, "methods_agree_on_the_sign": "yes"}, "the polarisation that reverses by the layered hexagonal structure, in μC/cm²": {"r²SCAN+rVV10": -12.9, "r²SCAN": -12.2, "PBEsol": -12.1, "LDA": -12.9, "methods_agree_on_the_sign": "yes"}}, "r²SCAN+rVV10_structure_at_the_top_by_the_layered_hexagonal_structure": {"cell_A": [[9.821, 0.0, 0.0], [0.0, 11.34, 0.0], [0.0, 0.0, 9.318]], "fractional_positions": {"Zn": "0.9986 0.9986 0.9738; 0.1653 0.2491 0.9714; 0.9964 0.1664 0.2304; 0.1670 0.4152 0.2226; 0.0091 0.9968 0.4738; 0.1777 0.2495 0.4750; 0.0009 0.1662 0.7177; 0.1788 0.4195 0.7208; 0.0012 0.5013 0.9741; 0.1679 0.7487 0.9755; 0.9933 0.6701 0.2305; 0.1689 0.9180 0.2229; 0.0102 0.4994 0.4731; 0.1792 0.7509 0.4715; 0.0025 0.6682 0.7186; 0.1737 0.9158 0.7238; 0.3350 0.0001 0.9738; 0.5010 0.2522 0.9820; 0.3361 0.1620 0.2241; 0.5024 0.4259 0.2256; 0.4876 0.2557 0.4691; 0.3415 0.1718 0.7250; 0.3365 0.4967 0.9790; 0.5014 0.7478 0.9658; 0.3430 0.6674 0.2232; 0.5016 0.9068 0.2220; 0.4908 0.7500 0.4811; 0.3362 0.6513 0.7224; 0.4982 0.9176 0.7258; 0.6675 0.0019 0.9752; 0.8337 0.2527 0.9717; 0.6670 0.1677 0.2300; 0.8247 0.4271 0.2296; 0.6547 0.0008 0.4734; 0.8327 0.2533 0.4761; 0.6592 0.1762 0.7181; 0.8266 0.4217 0.7178; 0.6660 0.5011 0.9730; 0.8301 0.7485 0.9694; 0.8286 0.9073 0.2311; 0.6500 0.4994 0.4765; 0.8290 0.7475 0.4797; 0.6615 0.6583 0.7200; 0.8301 0.9178 0.7183", "Be": "0.3348 0.9985 0.4738; 0.4987 0.4155 0.7269; 0.3337 0.4984 0.4655; 0.6661 0.6673 0.2282", "O": "0.9968 0.9955 0.2319; 0.1686 0.2479 0.2347; 0.0017 0.1690 0.4703; 0.1940 0.4261 0.4789; 0.0021 0.9972 0.7156; 0.1691 0.2502 0.7115; 0.9995 0.1654 0.9776; 0.1652 0.4155 0.9650; 0.0004 0.4996 0.2325; 0.1707 0.7494 0.2334; 0.0029 0.6719 0.4665; 0.1945 0.9262 0.4756; 0.0030 0.4993 0.7144; 0.1740 0.7462 0.7135; 0.9997 0.6680 0.9826; 0.1645 0.9149 0.9709; 0.3378 0.9958 0.2049; 0.5000 0.2535 0.2339; 0.3364 0.1398 0.4747; 0.4719 0.4272 0.4558; 0.3361 0.0057 0.7426; 0.4974 0.2761 0.7166; 0.3344 0.1705 0.9742; 0.5058 0.4159 0.9958; 0.3285 0.5020 0.2069; 0.5247 0.7366 0.2303; 0.3347 0.6394 0.4738; 0.4730 0.9233 0.4698; 0.3608 0.4847 0.7390; 0.4936 0.7512 0.7163; 0.3341 0.6665 0.9725; 0.5045 0.9135 0.9777; 0.6648 0.0001 0.2328; 0.8308 0.2576 0.2224; 0.6606 0.1725 0.4795; 0.8290 0.4237 0.4762; 0.6634 0.0053 0.7158; 0.8344 0.2521 0.7252; 0.6660 0.1678 0.9686; 0.8335 0.4204 0.9712; 0.6658 0.5278 0.2300; 0.8070 0.7364 0.2237; 0.6611 0.6673 0.4965; 0.8309 0.9178 0.4719; 0.6401 0.4830 0.7185; 0.8332 0.7486 0.7251; 0.6657 0.6646 0.9509; 0.8321 0.9157 0.9775"}}, "run_times": ["one route's r²SCAN+rVV10 relaxations and elastic bands in our DFT code, with starts and steps from PET-MAD (96 atoms): 618 s on 8 vCPUs (AMD EPYC 9755).", "a search for paths with PET-MAD, and its r²SCAN+rVV10 saddles in our DFT code, 2 runs (96 atoms): 1,326 to 3,634 s each on 16 vCPUs (Intel Xeon 6975P-C).", "r²SCAN+rVV10 single points in our DFT code, with a search for lower electronic states and Bader charges (96 atoms): 387 s on 8 vCPUs (AMD EPYC 9755).", "the phases, bands and saddle relaxed again in r²SCAN, in our DFT code, with steps from PET-MAD (96 atoms): 488 s on 8 vCPUs (AMD EPYC 9755).", "r²SCAN single points in our DFT code, with a search for lower electronic states (96 atoms): 94 s on 8 vCPUs (AMD EPYC 9755).", "the phases, bands and saddle relaxed again in PBEsol, in our DFT code, with steps from PET-MAD (96 atoms): 429 s on 8 vCPUs (AMD EPYC 9755).", "PBEsol single points in our DFT code, with a search for lower electronic states (96 atoms): 132 s on 8 vCPUs (AMD EPYC 9755).", "the phases, bands and saddle relaxed again in LDA, in our DFT code, with steps from PET-MAD (96 atoms): 488 s on 8 vCPUs (AMD EPYC 9755).", "LDA single points in our DFT code, with a search for lower electronic states (96 atoms): 86 s on 8 vCPUs (AMD EPYC 9755).", "HSE06 single points in our DFT code, with a search for lower electronic states (96 atoms): 28 s on one H100.", "r²SCAN+rVV10 single points in our DFT code, with a search for lower electronic states and Berry phases (96 atoms): 196 s on 8 vCPUs (AMD EPYC 9755).", "r²SCAN single points in our DFT code, with a search for lower electronic states and Berry phases (96 atoms): 195 s on 8 vCPUs (AMD EPYC 9755).", "PBEsol single points in our DFT code, with a search for lower electronic states and Berry phases (96 atoms): 166 s on 8 vCPUs (AMD EPYC 9755).", "LDA single points in our DFT code, with a search for lower electronic states and Berry phases (96 atoms): 115 s on 8 vCPUs (AMD EPYC 9755)."]}